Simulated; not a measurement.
{"formula": "CeIr2", "space_group": "Fd-3m", "property": "relaxed structure and ground state", "method": {"name": "r²SCAN+D3", "program": "dft", "in_general": "The crystal is relaxed with density functional theory in a plane-wave PAW code, using r²SCAN+D3, with spin. That is r²SCAN, a meta-GGA functional, with the D3(BJ) correction for dispersion forces. DFT starts from a learned potential's guess (PET-MAD or PET-OMat) where that lies near the starting structure, and from the starting structure too where the guess goes far. A few collinear magnetic orders are tried wherever a moment survives, and the relaxation keeps the starting symmetry unless such an order lowers it. All this is at 0 K, for perfectly ordered crystals, without zero-point energy, spin–orbit coupling or a Hubbard U. D3 adds an attraction between pairs of atoms, whose strength goes by their elements and their numbers of neighbours. It is used with Becke–Johnson damping and without its three-body term. D4 has one, but its pair terms differ too, since they depend on charges and have other fitted numbers. In the binding between layers, chains or molecules, that difference outweighed the triples in about half of 38 crystals that we compared. For some elements the pairs' strength can change abruptly with the number of neighbours, which put steps of up to 75 meV per atom in the energies of their measured crystals as we scaled the cells. Such steps turned up with Cr, Mn, Fe, Co, Ni, Ge, Mo, Tc, Ru, Pd, In, Sn, W, Re, Tl and Pb, though seldom with some of them."}, "notes": ["r²SCAN leaves the 4f electron of trivalent Ce at the Fermi level, which can make an insulator a metal. A partly filled 4f shell has several states in r²SCAN, and a calculation can end in one that is up to 0.1 eV per atom above the lowest."], "caution": "Some of these results are doubtful; see the notes after them.", "structure": {"origin_choice": 2, "cell": {"a": 7.55}, "sites": [["Ce", "8a", 0.125, 0.125, 0.125], ["Ir", "16d", 0.5, 0.5, 0.5]], "relaxed_in": "r²SCAN+D3", "starting_structure": "a calculated one from the Materials Project", "before_relaxation": {"space_group": "Fd-3m", "origin_choice": 2, "cell": {"a": 7.595}, "sites": [["Ce", "8a", 0.125, 0.125, 0.125], ["Ir", "16d", 0.5, 0.5, 0.5]]}}, "values": {"volume_Å3_per_atom": 17.93, "density_g_per_cm3": 16.19, "formation_energy_eV_per_atom": -0.806, "band_gap_eV": 0.0, "magnetic_order": "ferromagnetic", "net_spin_moment_μB_per_formula_unit": 0.32, "largest_atomic_spin_moment_μB": 0.29}, "notes_on_the_results": {"notes": ["Relaxed CeIr₂: space group Fd-3m, 6 atoms in the primitive cell, 17.93 Å³ per atom, 16.19 g/cm³", "Neighbours: Ce has 12 Ir at 3.13 Å and 4 Ce at 3.27 Å. Ir has 6 Ir at 2.67 Å and 6 Ce at 3.13 Å [icosahedron].", "Formation energy: −0.806 eV per atom, from fcc Ce (space group Fm-3m) and fcc Ir (space group Fm-3m).", "Magnetism: undecided, since the lowest states are too close to rank with confidence. One has no moments, and the results here are for another, which is ferromagnetic, with a net moment of 0.32 μB per formula unit (μ₀M = 0.070 T). The moments within atomic spheres, whose radii are about 0.4 of each atom's shortest bond and so grow with it, are Ce 0.29 μB. DFT often gives a metal weak moments that the real one lacks, so these may not be real.", "This is the lowest state found from six collinear starts. On the structure relaxed from parallel spins, rougher runs with fewer k-points give the states these energies in meV per Ce: parallel, 0; no moments, +2.1. With the full k-points, and relaxed only where that promised a gain, the best other state lies 2.1 meV per Ce higher.", "Band gap (r²SCAN+D3): none, so it is a metal. The density of states at the Fermi level, averaged over about 0.1 eV, is 1.40 per eV per atom. Its spin polarisation is 1%, in favour of the minority spin."]}, "run_times": {"this_calculation": ["r²SCAN+D3 single point, 10 runs: from 7 s (6 atoms, 7×7×7 k-mesh, light settings) to 71 s (12 atoms, 256 k-points, spin-polarised, light settings) on 4 vCPUs, summing to 6.1 min.", "r²SCAN+D3 single point (12 atoms, 216 k-points, spin-polarised, light settings): 57 s on 16 vCPUs (Intel Xeon).", "r²SCAN+D3 relaxation (6 atoms, 7×7×7 k-mesh, spin-polarised, 5 steps): 41 s on 4 vCPUs (AMD EPYC).", "r²SCAN+D3 single point with band energies (6 atoms, 9×9×9 k-mesh, bands at 72 k-points, spin-polarised): 30 s on 4 vCPUs (AMD EPYC).", "s-dftd3, D3 dispersion energies at several volumes (6 atoms): 1 s on 4 vCPUs (AMD EPYC).", "Together these used 45 vCPU-minutes."]}}